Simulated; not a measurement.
{"formula": "K2SrIn7", "space_group": "Cmcm", "property": "core-level shift in X-ray photoemission", "of": {"line": "Sr 3d", "reference": "strontium, in space group 225"}, "method": {"name": "r²SCAN without spin–orbit coupling, with a core electron lifted to the Fermi level on one atom in a supercell of 80 atoms, and the valence electrons relaxed (ΔSCF). Our own script subtracts the reference crystal's result", "program": "VASP 6.6.1", "known_error": "In our tests on 43 lines of metals it missed the measured shifts by 0.3 eV on average, and Pd's and Pt's in intermetallics were about 0.6 too high."}, "notes": ["A positive shift is a higher binding energy than the reference's. The initial-state part is from the level's depth in the ground state, and the screening part is positive where the hole is screened less well than in the reference. Satellites, vibrations and surfaces are left out.", "The level's depth is from the crystal's own cell, and the screening part from two runs of the supercell with the same settings, with the hole and without. There the hole's atom is a species of its own, and the others may have softer PAW files.", "The reference was calculated at its measured structure."], "structure": {"cell": {"a": 5.059, "b": 12.024, "c": 19.86}, "sites": [["K", "8f", 0, 0.1605, 0.0522], ["Sr", "4c", 0, 0.3414, 0.25], ["In", "4c", 0, 0.044, 0.25], ["In", "8f", 0, 0.1221, 0.6299], ["In", "8f", 0, 0.3593, 0.6751], ["In", "8f", 0, 0.4588, 0.0721]], "relaxed_in": "r²SCAN", "starting_structure": "a calculated one from the Materials Project"}, "values": {"binding_energy_from_the_fermi_level_eV": 133.73, "binding_energy_shift_eV": -0.47, "initial_state_part_eV": -0.53, "screening_part_eV": 0.06, "counted_from": "the Fermi level", "reference_counted_from": "the Fermi level"}, "ground_state": {"method": "r²SCAN", "program": "our DFT code", "energy_above_hull_meV_per_atom": 0, "magnetic_order": "none"}, "run_times": {"this_property": ["VASP, r²SCAN ground state with its core levels, 2 runs: 19 s (1 atom, 16×16×16 k-mesh) and 16 min (20 atoms, 160 k-points) on 16 vCPUs (AMD EPYC).", "VASP, r²SCAN ΔSCF core-level binding energy from a ground state and a core-hole run, 2 runs: 13 min (27 atoms, 16 k-points) and 20 min (80 atoms, 12 k-points) on 16 vCPUs (Intel Xeon).", "Together these used 13 vCPU-hours.", "Its runs, timed or not, include those on its reference."]}}